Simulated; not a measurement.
{"formula": "GaAlN2", "space_group": "P3m1", "property": "point defect", "of": {"defect": "Pm on Ga's site"}, "method": {"name": "r²SCAN supercell at one k-point, searched from several starting structures in PBEsol, corrected for its size, and set against HSE06's band edges, with the 4f electrons of Pm held in the core, as many as Pm³⁺ has", "program": "VASP 6.6.1, with our DFT code for the band edges and the permittivity, and pydefect 0.10.1 for the correction", "known_error": "This sort of defect wasn't checked systematically, but donors' levels deeper than 0.1 eV were 0.4 eV from measured ones on average, and anion vacancies' 0.6 eV; any level at which the 4f shell of Pm gains or loses an electron is missing, and so is any charge that needs one, and localised holes were up to 0.8 eV too deep; formation energies were 0.5 eV off for Schottky and Frenkel pairs, nearly all in halides, and a like calculation of neutral oxygen vacancies was 0.8 eV off."}, "notes": ["Charges from +2 to −2 were calculated, in a supercell of 64 atoms whose images lie 9.8 Å apart. There, at one mean-value k-point, away from Γ, VASP relaxed 15 defect structures with PBEsol, and then, with r²SCAN, the best at each charge that the defect held. A relaxation stops, often at its first step in the second functional, once it is predicted to gain under 4 meV more in the first or 8 meV in the second, and that gain is counted. One that runs out of steps may have up to 50 meV left. The size correction (after Kumagai and Oba) uses a static permittivity of 8.6 to 9.7 by axis.", "The 4f electrons of Pm are held in the core, so any band edge, level or trapping that they would bring is left out.", "N₂ is taken as no richer than at 1000 K and 1 bar, and all else is at 0 K.", "An electron that might trap itself beside it wasn't sought. Only the nearest neighbours are listed, so longer bonds may be left out. HSE06 often makes so wide a gap too narrow, by a few tenths of an eV or, in the widest, by over 2 eV, so levels may lie further from one edge or both than is given, and one just inside the true gap may be missed. The edges' error also passes into the formation energies of charged states, and of those with a shallow or localised carrier.", "The remaining notes are on the crystal's structure and ground state.", "The gap in r²SCAN is typically 20 to 30% too narrow, by our tests."], "caution": "Some of these results are doubtful; see the notes after them.", "values": {"host_band_gap_eV": 4.21, "stable_charges": [1, 0], "transition_levels": [{"charges": "+1/0", "above_valence_band_eV": 0.3, "below_conduction_band_eV": 3.91, "kind": "hole localised at the defect"}], "formation_energy_with_fermi_level_at_valence_band_top_eV": {"+1": 2.16, "0": 2.46}, "formation_energy_with_fermi_level_in_mid_gap_eV": 2.46, "growth_for_these_energies": {"favours_the_defect": "most", "chemical_potentials_from_elements_at_0_K_eV": {"Pm": -2.31, "Ga": -0.28}, "in_equilibrium_with": ["the phases into which the crystal would decompose, in its place", "solid AlN from the Materials Project", "solid PmN from the Materials Project"]}, "unpaired_electrons_outside_4f_shells": {"+1": 1, "0": 0}}, "structure": {"cell": {"a": 3.143, "c": 5.093}, "sites": [["Ga", "1a", 0, 0, 0], ["Al", "1b", "1/3", "2/3", 0.498], ["N", "1a", 0, 0, 0.3851], ["N", "1b", "1/3", "2/3", 0.8698]], "relaxed_in": "r²SCAN", "starting_structure": "a calculated one from the Materials Project"}, "ground_state": {"method": "r²SCAN", "program": "our DFT code", "energy_above_hull_meV_per_atom": 8, "magnetic_order": "none"}, "notes_on_the_results": {"notes": ["Aligned by the mean electrostatic potential, HSE06's valence-band top lies 0.61 eV below r²SCAN's, and its conduction-band bottom 0.21 eV above r²SCAN's, whose gap is 3.39 eV with the supercell's settings. Unless it is said below, a deep level stays put while those edges move, so its depth changes by that edge's shift.", "At the level (+1/0) the hole is localised on and around one N (one with 1 Al, 2 Ga and 1 Pm neighbours). Its energy is taken from the orbital that it empties, in the distorted cell with that orbital filled, since r²SCAN would spread it out, and moves with the valence-band top from r²SCAN to HSE06. In our tests holes that spread this far over their neighbours came out 0.2 to 0.3 eV too deep in a cell of the usual size.", "At a charge of 0, it has 4 N at 2.22 to 2.27 Å, where Ga had 4 N at 1.93 to 1.96 Å. At a charge of +1 the defect has the localised hole. 37% of its orbital is on one N, with 21% on one Pm and 14% in all on two more N nearby. The first N's bond to Al, of 1.85 Å, lengthens by 0.07 Å, its 2 bonds to Ga, of 1.90 Å, lengthen by 0.03 Å, and its bond to Pm, of 2.22 Å, lengthens by 0.02 Å.", "These energies put the crystal 8 meV per atom above its competing phases of other formulas, which is within the functional's error, so it is taken as level with them, which narrows the chemical potentials' range or fixes them.", "The following capture's numbers are only for information, and aren't settled, since the carrier is loosely trapped, and in GaN such a one's emission came out 0.8 eV too low. At a charge of +1 the defect can capture an electron from the conduction-band bottom, which frees 3.91 eV. The atoms then move, by 2.3 amu^½ Å in mass-weighted distance, and give 0.49 eV to phonons, so the emission peaks at 3.42 eV. Of that relaxation, 0.19 eV is the correction for the cell's size, mostly for the ions' polarisation beyond it. The motion and its forces are only those within the cell. By the forces that set off that motion, the phonons' mean energy is 58 meV, and so the Huang–Rhys factor is 8.5. That makes the band 0.39 eV wide at half its height in the cold, and 0.44 eV at 300 K. The two states' parabolas cross 6.0 eV up, which is the classical barrier to capture without light. Any error in HSE06's gap passes into these energies.", "With the Fermi level at the valence-band top, the formation energy is 5.11 eV at a charge of +2. By these runs that charge is never stable, and in a larger cell the defect may not keep it."]}, "run_times": {"this_property": ["Our DFT code, r²SCAN single point (4 atoms, 243 k-points): 3 s on 4 vCPUs (AMD EPYC 9R45).", "Our DFT code, HSE06 single point (4 atoms, 144 k-points): 5 s on 16 vCPUs (AMD EPYC).", "Our DFT code, r²SCAN single point with band energies (4 atoms, 450 k-points, bands at 4 k-points): 4 s on 4 vCPUs (AMD EPYC).", "Our DFT code, r²SCAN DFPT Γ-point phonons, permittivity and Born charges with their ground state (4 atoms, 243 k-points, further k-points of its own for the field's response): 25 s on 4 vCPUs (Intel Xeon Platinum 8259CL).", "pydefect, finite-size charge corrections, 19 runs: 2 to 3 s each on 4 vCPUs (Intel Xeon), summing to 41 s.", "Its runs, timed or not, include those on the perfect crystal, and any on an element, but not those behind its hull of competing phases."]}}